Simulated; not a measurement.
{"formula": "YbBiGeO5", "space_group": "Pbca", "property": "refractive index and optical absorption", "method": {"name": "r²SCAN by independent particles, moved to HSE06's gap, without excitons, local fields, phonons or spin–orbit coupling", "program": "dft", "known_error": "We have no test on compounds of ytterbium, and in our tests on 54 other crystals with direct gaps over 1.2 eV, it missed the refractive index measured below the gap by 3% on average."}, "notes": ["Spin–orbit coupling, which is left out, splits a partly filled f shell, and may change the gap and this spectrum markedly.", "The onsets share the error of HSE06's gap. We have no test on such magnets, and in our tests on 44 magnetic insulators of 3d metals HSE06 missed the measured gap by 0.7 eV on average.", "The remaining notes are on the crystal's structure and ground state.", "r²SCAN binds trivalent Yb too weakly, by about 0.6 eV for each Yb atom beyond its usual error, and divalent YbCl₂ by 0.4, in our tests against measurement. It also puts Yb's filled 4f levels too high, which narrows the gap of a compound of divalent Yb or closes it.", "Beside the open 4f shell of trivalent Ce, Eu or Yb, the gap in r²SCAN usually opens at the 4f levels, and was 4 to 8 times too narrow in our tests on five oxides.", "With spin–orbit coupling a gap in r²SCAN is usually too narrow, so it needn't be nearer the real one than the gap without.", "r²SCAN can choose the wrong magnetic order, or give one to a crystal that really has none."], "caution": "Some of these results are doubtful; see the notes after them.", "structure": {"cell": {"a": 5.304, "b": 15.237, "c": 10.925}, "sites": [["Yb", "8c", 0.0101, 0.0529, 0.1409], ["Bi", "8c", 0.0418, 0.7368, 0.1456], ["Ge", "8c", 0.0049, 0.0956, 0.5978], ["O", "8c", 0.0621, 0.1984, 0.669], ["O", "8c", 0.15, 0.5219, 0.8065], ["O", "8c", 0.1922, 0.6245, 0.0264], ["O", "8c", 0.2008, 0.5605, 0.5415], ["O", "8c", 0.2478, 0.6507, 0.2658]], "relaxed_in": "r²SCAN", "starting_structure": "a measured one from the Crystallography Open Database"}, "values": {"refractive_index_at_long_wavelengths": 1.89, "electronic_permittivity": 3.56, "refractive_index_at_589_nm": 1.91, "refractive_index_at_589_nm_by_polarisation": {"along a": 1.92, "along b": 1.91, "along c": 1.91}, "birefringence_at_long_wavelengths": 0.01, "birefringence_at_589_nm": 0.01, "abbe_number": 51, "onset_of_direct_absorption_at_1_per_μm_eV": 4.41, "onset_above_band_gap_eV": 0.0, "onset_of_direct_absorption_at_10_per_μm_eV": 7.63, "direct_absorption_at_589_nm_per_μm": 0, "efficiency_of_an_ideal_solar_cell_0.5_μm_thick_by_direct_absorption_percent": 0.0}, "ground_state": {"method": "r²SCAN", "program": "dft", "energy_above_hull_meV_per_atom": 0, "magnetic_order": "antiferromagnetic"}, "notes_on_the_results": {"notes": ["The shift to HSE06's gap, of 3.36 eV, is probably set by d or f levels. It would then be false for the other transitions, and this spectrum far from the real one.", "Every transition is moved up by 3.36 eV, which makes the least direct gap 4.41 eV, as in HSE06. That is also its band gap.", "The transition across r²SCAN's least direct gap, at Γ, is forbidden or nearly so: its Kane energy 2|p|²/m is under 0.01 eV. No transition at that point up to 3.0 eV higher has a mean Kane energy of 1 eV.", "The polarisations' onsets lie close together: their spread, from where one reaches 1 per μm to where all do, is 0.01 eV.", "Up to 11 eV, the mean ε₂, smoothed by 0.1 eV, has peaks of 0.46 at 5.4 eV and 5.5 at 10.2 eV.", "The shift exceeds the gap that it corrects, so the strength of the absorption near the edge is uncertain. Where that absorption is strong, the index is uncertain too, even at long wavelengths. In a magnet one shift for all transitions is crude, and those within an ion's own shell, which colour many such crystals, are missing. With Bi, spin–orbit coupling could lower the edge by anything from almost nothing to about 1.2 eV, and no value from this spectrum is corrected for that. If p, d or f levels of Bi form a band edge, spin–orbit coupling mixes them, which can brighten a weak or forbidden transition, though not one that parity forbids. r²SCAN misplaces the f levels of Yb, so the transitions from or to them are unreliable.", "The remaining notes are on the crystal's structure and ground state.", "The ground state's band edges weren't searched for again with spin–orbit coupling, so its gap with that may be too wide."]}, "run_times": {"this_property": ["HSE06 single point with band energies (64 atoms, 6 k-points, bands at 2 k-points, spin-polarised): 20 min on 32 vCPUs (AMD EPYC).", "r²SCAN single point with independent-particle optics, 2 runs (64 atoms, 48 k-points, spin-polarised): 14 min (1 k-point for the optics, 121 empty bands) and 64 min (229 empty bands, k·p interpolation between the k-points) on 16 vCPUs (AMD EPYC).", "Together these used 31 vCPU-hours."]}}